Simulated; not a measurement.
{"formula": "SiS2", "space_group": "Ibam", "property": "relaxed structure and ground state", "method": {"name": "r²SCAN", "program": "ABINIT 10.8.3", "in_general": "The crystal is relaxed with density functional theory in ABINIT, a plane-wave PAW code, using r²SCAN, a meta-GGA functional, with spin. DFT starts from a learned potential's guess (PET-MAD or PET-OMat) where that lies near the starting structure, and from the starting structure too where the guess goes far. A few collinear magnetic orders are tried wherever a moment survives, and the relaxation keeps the starting symmetry unless such an order lowers it. All this is at 0 K, for perfectly ordered crystals, without zero-point energy, spin–orbit coupling, a Hubbard U or long-range dispersion forces. ABINIT's PAW files are the JTH set, which was made with PBE."}, "structure": {"cell": {"a": 5.783, "b": 9.926, "c": 5.55}, "sites": [["Si", "4a", 0, 0, 0.25], ["S", "8j", 0.2, 0.1143, 0]], "relaxed_in": "r²SCAN", "starting_structure": "a measured one from the Crystallography Open Database", "before_relaxation": {"space_group": "Ibam", "cell": {"a": 5.6, "b": 9.55, "c": 5.53}, "sites": [["Si", "4a", 0, 0, 0.25], ["S", "8j", 0.208, 0.119, 0]]}}, "values": {"volume_Å3_per_atom": 26.54, "density_g_per_cm3": 1.92, "formation_energy_eV_per_atom": -0.761, "band_gap_eV": 3.29, "least_direct_gap_eV": 3.6, "magnetic_order": "none"}, "measured": ["Measured at an unlisted temperature: a = 5.600 Å, b = 9.550 Å and c = 5.530 Å (Zintl and Loosen, Zeitschrift für Physikalische Chemie, 1935; COD 1010272). Cells that old were often given in kX units, and so may be 0.2% too short. The relaxed volume is 7.7% larger. In the measured cell, the relaxed fractional coordinates put every atom within 0.07 Å of its measured place."], "notes_on_the_results": {"notes": ["Relaxed SiS₂: space group Ibam, 6 atoms in the primitive cell, 26.54 Å³ per atom, 1.92 g/cm³", "Neighbours: Si has 4 S at 2.13 Å [SiS₄ tetrahedron, angles 99 to 116°]. S has 2 Si at 2.13 Å (81° apart). The shortest Si–Si distance is 2.77 Å.", "The strongest bonds, judged by their lengths, form chains, and the shortest contact between those is S–S at 3.91 Å.", "Formation energy: −0.761 eV per atom, from Si (space group Fd-3m) and orthorhombic S₈ (space group Fddd).", "Magnetism: no moments survive from a start with parallel spins.", "Band gap (r²SCAN): 3.29 eV, indirect, from a point near k = (0.56, 0, 0) to a point near k = (0, 1, 0.22). The least direct gap is 3.60 eV, at the zone-boundary point k = (0, 1, 0). Here k is in the reciprocal axes of the conventional cell."]}, "run_times": {"this_calculation": ["ABINIT, r²SCAN single point (6 atoms, 32 k-points, spin-polarised, light settings): 73 s on 16 vCPUs (AMD EPYC).", "The learned potential PET-OMat, finite-difference Hessian to precondition DFT's relaxation, 2 runs (6 atoms): 12 s each on 4 vCPUs (AMD EPYC).", "ABINIT, r²SCAN relaxation, 2 runs (6 atoms, 3 steps): 2.7 min (32 k-points) and 3.5 min (128 k-points) on 16 vCPUs (AMD EPYC).", "ABINIT, r²SCAN single point with band energies (6 atoms, 72 k-points, bands at 96 k-points): 2.1 min on 16 vCPUs (AMD EPYC).", "Together these used 2.6 vCPU-hours."]}}